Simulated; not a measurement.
{"formula": "MnPdO4", "space_group": "P2_1/c", "property": "effective masses", "method": {"name": "r²SCAN+U without spin–orbit coupling or phonons, as the bare bands' conductivity masses, averaged over each edge's carriers at 300 K", "program": "The DFT code and BoltzTraP2 26.3.1"}, "notes": ["A carrier's mass is the harmonic mean over directions.", "The distance to the next band is the least at one k-point, among the states within 0.1 eV of the edge.", "The masses are averaged over magnetic domains.", "The moments are held in their order, which a real crystal may have lost at 300 K. Another order, even of nearly the same energy, can halve or double a heavy mass.", "These masses can depend strongly on the U, and with the same U two codes differed by a quarter in one of our tests. Real carriers in such a crystal may hop as small polarons, which are left out.", "The remaining notes are on the crystal's structure and ground state.", "In our tests on oxides, the gap in r²SCAN with a U missed measured ones by 0.5 eV on average, and was about as often too wide as too narrow.", "r²SCAN+U can choose the wrong magnetic order, or give one to a crystal that really has none."], "caution": "Some of these results are doubtful; see the notes after them.", "structure": {"cell": {"a": 5.435, "b": 4.368, "c": 5.418, "beta": 113.27}, "sites": [["Mn", "2a", 0, 0, 0], ["Pd", "2d", 0.5, 0, 0.5], ["O", "4e", 0.1565, 0.2294, 0.3219], ["O", "4e", 0.3194, 0.7216, 0.6586]], "relaxed_in": "r²SCAN+U (U = 1.7 eV on Mn)", "starting_structure": "a calculated one, made by putting other elements into a structure from the Materials Project or the Crystallography Open Database and relaxing it with the learned potential PET-OMat"}, "values": {"electron_mass_mₑ": 0.99, "electron_masses_by_direction_mₑ": {"along b": 0.78, "at 5° from [10−1]": 0.82, "at 5° from [101]": 1.8}, "electron_density_of_states_mass_mₑ": 0.99, "effective_density_of_conduction_states_at_300_K_per_cm3": 2.5e+19, "distance_to_the_next_conduction_band_of_its_spin_eV": 0.1, "hole_mass_mₑ": 5.5, "hole_masses_by_direction_mₑ": {"along b": 4.7, "at 7° from [10−1]": 5.0, "at 8° from [101]": 7.3}, "hole_density_of_states_mass_mₑ": 9.8, "effective_density_of_valence_states_at_300_K_per_cm3": 7.7e+20, "distance_to_the_next_valence_band_of_its_spin_eV": 0.01}, "ground_state": {"method": "r²SCAN+U", "program": "dft", "energy_above_hull_meV_per_atom": 22, "magnetic_order": "antiferromagnetic"}, "notes_on_the_results": {"notes": ["The gap of these bands, 0.49 eV, is well under HSE06's, 1.52, but HSE06 can overstate the gaps of such compounds, so either may be the nearer.", "The real crystal may be a metal, without these band edges.", "The magnetic cell is twice as large as the crystal's primitive cell. That folds the bands, so the next band can be the same one, brought from another wavevector."], "on_the_method": {"known_error": "We have no test on magnets or on bands as narrow as its holes', whose masses depend strongly on the functional and the U, and whose real carriers often hop as small polarons."}}, "run_times": {"this_property": ["r²SCAN+U single point with band energies, 6 runs (24 atoms, 192 k-points, spin-polarised): from 13 s (bands at 1 k-point) to 83 s (bands at 320 k-points) on 16 vCPUs, summing to 5.5 min.", "BoltzTraP2, band interpolation and Boltzmann transport (24 atoms, 18 bands, 660 irreducible k-points): 20 s on 4 vCPUs (AMD EPYC).", "Together these used 89 vCPU-minutes."]}}